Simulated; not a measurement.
{"formula": "Ag2CO2Br2", "space_group": "C2/m", "property": "relaxed structure and formation energy", "method": {"name": "r²SCAN+rVV10", "program": "dft", "known_error": "On layered crystals in our tests, it missed measured formation enthalpies by 0.08 eV per atom and volumes by 1.9% on average. Its competing phases and elements may have used any of our builds. Put on one zero, their energies agreed within 0.13 meV per atom in nine of ten, but about one magnetic run in fifty ended in another state."}, "notes": ["The hull is built from a list of measured and predicted phases of these elements, in the same method. Most of those were relaxed by a learned potential and then loosely by DFT, which in a few left the potential's cell as it was.", "In our tests the cohesive energies of 22 transition metals missed by 0.4 eV per atom on average, and a compound carries its elements' errors in proportion.", "Our list of phases has no other structure of this formula, so none was compared.", "r²SCAN+rVV10 puts Cu's and Ag's filled d levels too high, so such a compound's gap is typically 0.8 to 1.5 eV too narrow, and can close."], "caution": "Some of these results are doubtful; see the notes after them.", "structure": {"cell": {"a": 7.891, "b": 4.152, "c": 9.484, "beta": 99.16}, "sites": [["Ag", "4i", 0.3252, 0, 0.4069], ["C", "2a", 0, 0, 0], ["O", "4i", 0.1245, 0, 0.9492], ["Br", "4i", 0.3801, 0, 0.7032]], "relaxed_in": "r²SCAN+rVV10", "before_relaxation": {"source": "a calculated one from the Alexandria database", "space_group": "C2/m", "cell": {"a": 7.85, "b": 4.57, "c": 11.104, "beta": 101.22}, "sites": [["Ag", "4i", 0.3439, 0, 0.3992], ["C", "2a", 0, 0, 0], ["O", "4i", 0.1007, 0, 0.9342], ["Br", "4i", 0.3413, 0, 0.6638]]}}, "values": {"formation_energy_eV_per_atom": -0.772, "energy_above_hull_meV_per_atom": 70, "cohesive_energy_eV_per_atom": 4.02, "band_gap_eV": 2.08, "gap_is_direct": true, "least_direct_gap_eV": 2.08, "density_g_per_cm3": 4.54, "volume_Å3_per_atom": 21.91, "magnetic_order": "none", "dimensions_of_bonding": 2, "is_polar": false, "nearest_neighbours_Å": {"C–O": 1.16, "Ag–Br": 2.7}, "neighbours": {"Ag": "4 Br (1 at 2.70, 2 at 2.74 and 1 at 2.77 Å) and 3 Ag (1 at 3.03 and 2 at 3.08 Å) [AgBr₄ tetrahedron, angles 99 to 113°]", "C": "2 O at 1.16 Å (180° apart)", "O": "1 C at 1.16 Å", "Br": "4 Ag (1 at 2.70, 2 at 2.74 and 1 at 2.77 Å)"}, "lowest_mixture_of_other_formulas": [{"formula": "AgBr", "space_group": "Fm-3m", "share_of_atoms": 0.571, "formation_energy_eV_per_atom": -0.436, "structure_is_from": "the Materials Project"}, {"formula": "CO2", "space_group": "Pa-3", "share_of_atoms": 0.429, "formation_energy_eV_per_atom": -1.384, "structure_is_from": "the Materials Project"}], "energy_above_that_mixture_meV_per_atom": 70}, "notes_on_the_results": {"notes": ["DFT reaches this structure both by itself and after a learned potential has taken the relaxation's first steps. No distortion of lower symmetry was looked for, except any that an order of spins or orbitals brings, so the crystal may be unstable against one.", "The crystal's relaxation moved far from the starting structure.", "Through its 4 Br, Ag shares edges with 3 Ag, and corners with 6 Ag (Ag–Br–Ag 99 to 110°). That count leaves out C and O.", "The strongest bonds, judged by their lengths, form layers and separate CO₂ groups, and the shortest contact between those is O–O at 2.92 Å. That joins two of one kind of part, and not parts of different kinds.", "The formation energy is relative to fcc Ag, graphite, O₂ molecules and solid Br₂.", "No moments survive from a start with parallel spins.", "The band gap is direct, at Γ."]}, "run_times": {"relaxation_and_ground_state": ["The learned potential PET-MAD, first guess at the structure, which DFT may not use (7 atoms): 9 s on 4 vCPUs (Intel Xeon).", "r²SCAN+rVV10 single point, 2 runs (7 atoms, 50 k-points, spin-polarised): 14 s each on 4 vCPUs (Intel Xeon).", "r²SCAN+rVV10 relaxation, 4 runs (7 atoms): from 13 s (50 k-points, 8 steps) to 24 s (36 k-points, 10 steps) on 4 vCPUs (Intel Xeon), summing to 75 s.", "r²SCAN+rVV10 relaxation (7 atoms, 288 k-points, 4 steps): 19 s on 16 vCPUs (Intel Xeon).", "r²SCAN+rVV10 single point with band energies, 2 runs (7 atoms, 72 k-points): 6 s (bands at 5 k-points) and 18 s (bands at 112 k-points) on 4 vCPUs (Intel Xeon).", "Together these used 14 vCPU-minutes."]}}